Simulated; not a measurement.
{"formula": "CaNiIr2Al4", "space_group": "R-3m", "property": "relaxed structure and formation energy", "method": {"name": "r²SCAN", "program": "dft", "known_error": "On magnetic metals in our tests, it missed measured formation enthalpies by 0.08 eV per atom and volumes by 2% on average. Its competing phases and elements may have used any of our builds. Put on one zero, their energies agreed within 0.13 meV per atom in nine of ten, but about one magnetic run in fifty ended in another state."}, "notes": ["A learned potential took the relaxation's first steps, and DFT finished it. No distortion of lower symmetry was looked for, except any that an order of spins or orbitals brings, so the crystal may be unstable against one.", "The values with spin–orbit coupling rest on a further run, with no atom moved and the spins started along c. All the others leave it out.", "The hull is built from a list of measured and predicted phases of these elements, in the same method. Most of those were relaxed by a learned potential and then loosely by DFT, which in a few left the potential's cell as it was.", "In our tests the cohesive energies of 22 transition metals missed by 0.4 eV per atom on average, and a compound carries its elements' errors in proportion.", "The states at the Fermi level are averaged over about 0.1 eV.", "A label such as Al1 counts that element's sites, in the structure's order.", "Our list of phases has no other structure of this formula, so none was compared."], "caution": "Some of these results are doubtful; see the notes after them.", "values": {"formation_energy_eV_per_atom": -0.744, "energy_above_hull_meV_per_atom": 80, "cohesive_energy_eV_per_atom": 5.16, "band_gap_eV": 0.0, "states_at_fermi_level_per_eV_per_atom": 0.36, "unenhanced_sommerfeld_coefficient_mJ_per_K2_per_mol_of_atoms": 0.84, "density_g_per_cm3": 7.38, "volume_Å3_per_atom": 16.62, "magnetic_order": "ferromagnetic", "kind_of_order_is_decided_in_this_method": false, "net_moment_μB_per_formula_unit": 0.63, "formation_energy_with_spin_orbit_eV_per_atom": -0.734, "band_gap_with_spin_orbit_eV": 0.0, "states_at_fermi_level_with_spin_orbit_per_eV_per_atom": 0.42, "dimensions_of_bonding": 3, "is_polar": false, "nearest_neighbours_Å": {"Ni–Al": 2.4, "Ir–Al": 2.5, "Ca–Al": 3.14}, "neighbours": {"Ca": "6 Al at 3.14 Å and 6 Ir at 3.61 Å [2 more Al at 3.57 Å]", "Ni": "8 Al (2 at 2.40 and 6 at 2.55 Å) [cube]", "Ir": "7 Al (3 at 2.50 and 4 at 2.57 Å), 3 Ni at 2.96 Å and 3 Ca at 3.61 Å", "Al1": "3 Ni at 2.55 Å, 4 Ir at 2.57 Å and 6 Al (3 at 2.87 and 3 at 2.94 Å)", "Al2": "1 Ni at 2.40 Å, 3 Ir at 2.50 Å, 3 Al at 2.87 Å and 3 Ca at 3.14 Å"}, "lowest_mixture_of_other_formulas": [{"formula": "Ca6Ir7Al16", "space_group": "Fm-3m", "share_of_atoms": 0.403, "formation_energy_eV_per_atom": -0.821, "structure_is_by_analogy": true}, {"formula": "NiAl", "space_group": "Pm-3m", "share_of_atoms": 0.25, "formation_energy_eV_per_atom": -0.676, "structure_is_from": "the Materials Project"}, {"formula": "IrAl", "space_group": "Pm-3m", "share_of_atoms": 0.222, "formation_energy_eV_per_atom": -1.037, "structure_is_from": "the Materials Project"}, {"formula": "CaIrAl", "space_group": "P4/nmm", "share_of_atoms": 0.125, "formation_energy_eV_per_atom": -0.751, "structure_is_from": "our own calculations"}], "energy_above_that_mixture_meV_per_atom": 80}, "structure": {"cell": {"a": 4.173, "c": 26.45}, "sites": [["Ca", "3a", 0, 0, 0], ["Ni", "3b", 0, 0, 0.5], ["Ir", "6c", 0, 0, 0.2318], ["Al", "6c", 0, 0, 0.1348], ["Al", "6c", 0, 0, 0.4094]], "relaxed_in": "r²SCAN", "before_relaxation": {"source": "a calculated one from the Alexandria database", "space_group": "R-3m", "cell": {"a": 4.21, "c": 26.414}, "sites": [["Ca", "3a", 0, 0, 0], ["Ni", "3b", 0, 0, 0.5], ["Ir", "6c", 0, 0, 0.2328], ["Al", "6c", 0, 0, 0.1347], ["Al", "6c", 0, 0, 0.4085]]}}, "notes_on_the_results": {"notes": ["The formation energy is relative to fcc Ca, ferromagnetic fcc Ni, fcc Ir and fcc Al.", "The magnetic order is undecided, since a rougher run with opposed spins, which are slight within the atomic spheres, ended near or below parallel spins and wasn't followed up. DFT often gives a metal weak moments that the real one lacks, so this one's may not be real."]}, "run_times": {"relaxation_and_ground_state": ["The learned potential PET-OMat, first guess at the structure, which DFT may not use (8 atoms): 8 s on 4 vCPUs (AMD EPYC).", "r²SCAN single point, 7 runs (8 atoms): from 9 s (722 k-points) to 19 s (400 k-points, spin-polarised, light settings) on 4 vCPUs (AMD EPYC), summing to 97 s.", "r²SCAN single point, 6 runs (spin-polarised): from 7 s (8 atoms, 722 k-points) to 59 s (32 atoms, 108 k-points, light settings) on 16 vCPUs (AMD EPYC), summing to 2.4 min.", "r²SCAN relaxation (8 atoms, 392 k-points, spin-polarised, 5 steps): 11 s on 16 vCPUs (AMD EPYC).", "r²SCAN single point with band energies (8 atoms, 722 k-points, bands at 208 k-points, spin-polarised): 26 s on 16 vCPUs (AMD EPYC).", "r²SCAN single point with density of states (8 atoms, 196 k-points, 1,568-point k-mesh for the density of states, spin-polarised): 9 s on 16 vCPUs (AMD EPYC).", "r²SCAN+SOC single point with density of states (8 atoms, 196 k-points, 1,568-point k-mesh for the density of states): 26 s on 16 vCPUs (AMD EPYC).", "Together these used 64 vCPU-minutes."]}}